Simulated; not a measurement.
{"formula": "Bi2InTe4", "space_group": "R-3m", "property": "Bader charges", "method": {"name": "r²SCAN+rVV10, with Bader's analysis of the density", "program": "our DFT code", "known_error": "In our tests on over 100 crystals, our DFT code's and VASP's mean charges of an element differed by 0.01 e in the median, and by about 0.3 e at most, in perchlorates, where our DFT code's match a calculation with all the electrons."}, "notes": ["Sites are numbered by element in the order of the structure's list, and are given only where an element's atoms differ by 0.05 e or more.", "A Bader charge is not an oxidation state: in a salt it's usually smaller, and in an alloy it also counts how the atoms share the space.", "Our own script averages the atoms' charges, and gives any maximum of the density on a bond between two like atoms of a non-metal or metalloid to those atoms.", "Electrons between the atoms, as in an electride, count as an atom's unless the density has a maximum there.", "The values leave out spin–orbit coupling."], "values": {"mean_charges_e": {"Bi": 0.73, "In": 0.72, "Te": -0.55}, "charges_of_unlike_sites_e": {"Te1": -0.42, "Te2": -0.67}, "mean_basin_volumes_Å3": {"Bi": 27.4, "In": 22.5, "Te": 39.5}}, "structure": {"cell": {"a": 4.357, "c": 42.951}, "sites": [["Bi", "6c", 0, 0, 0.2432], ["In", "3a", 0, 0, 0], ["Te", "6c", 0, 0, 0.1306], ["Te", "6c", 0, 0, 0.3749]], "relaxed_in": "r²SCAN+rVV10", "starting_structure": "a calculated one from the Alexandria database"}, "ground_state": {"method": "r²SCAN+rVV10", "program": "our DFT code", "energy_above_hull_meV_per_atom": 36, "magnetic_order": "none"}, "notes_on_the_results": {"notes": ["The remaining notes are on the crystal's structure and ground state.", "Spin–orbit coupling takes the ground state's density of states at the Fermi level from 0.47 to 0.60 per eV per atom."]}, "run_times": {"this_property": ["Our DFT code, r²SCAN+rVV10 single point with Bader charges (7 atoms, 432 k-points): 29 s on 4 vCPUs (AMD EPYC)."]}}